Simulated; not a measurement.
{"material": "amorphous Mg₁O₀.₆₁N₀.₂₆ on monolayer WSe₂", "family": "amorphous insulators on monolayer channels", "design": {"channel": "WSe2", "host": "Mg", "guest": null, "share": 0.3, "nitrogen": 0.3}, "what": "one periodic stack of amorphous Mg₁O₀.₆₁N₀.₂₆ and monolayer WSe₂, with two interfaces", "formula": "Mg88W12H8N24O56Se24", "method": "A stack is periodic, with one perfect trigonal prismatic sheet of 12 formula units between the two faces of a film of the insulator. The film was melted and quenched alone by the learned potential PET-MAD, with every mass set to 25 u, and four hydrogens on each face, which extra anions balance (two H₂O in an oxide). Restraints kept it within 21 Å, the anions apart, and each hydrogen on an anion near its face. That potential, with D3's dispersion, laid the sheet on the film and set the stack's height. Then r²SCAN+rVV10 relaxed its atoms for up to about eight steps at Γ, and r²SCAN at one other k-point lined up the sheet and the film's middle by the potentials at their atoms. The insulator's edges are medians over 6 cells of the glass alone, which PET-MAD quenched and r²SCAN relaxed. They are from PBE0 with 1/ε∞ of exact exchange, in one snapshot of PET-MAD's zero-point and 300 K vibrations. The sheet is cut from the 2H crystal, as r²SCAN+rVV10 relaxes that. Its edges are the free sheet's in HSE06, each moved as spin–orbit coupling moves r²SCAN's. The code is our DFT code, but for the crystal, the spin–orbit shifts and the glass's ε∞, which are VASP's.", "check_against_measurements": {"summary": "This method failed its check, against 20 barriers for holes by photoemission on MoS₂ and WS₂ of one or more layers. A change of insulator was 1.31 eV off (root mean square), where 0.5 was allowed and predicting no change gives 1.28. The values were 1.0 eV off, and the worst, one each of TiO₂ and ZnO, 2.5 eV. Three changes of channel on silica were 0.95 eV off, against 0.57. Six conduction edges by internal photoemission were from 0.4 eV too low to 1.4 eV too high. These figures are from before hydrogen was tethered to the anions in the melt. The channel's gap, which the barrier for electrons subtracts, is unchecked, as are the density, the permittivity and the bonds.", "properties": {}}, "caveats": ["The barriers rest on the dipoles of the film's faces, which the potential and the assumed amount of hydrogen set, and the standard errors leave that out. The potential feels no long-range field, and nothing keeps a film unpolarised. So a stack's barriers are for the film's middle, between faces whose own can differ by 2 eV. An insulator that is grown on a sheet may meet it quite differently, and its screening of the sheet's gap isn't included.", "A stack has a gap if r²SCAN gives it over 0.3 eV at its one k-point. The others are averaged in, and the mean is unsound if they are the majority.", "By our own rule, a cell is partly crystallised if its cations' strongest Bragg peak is over half a perfect crystal's. Glassy ones have 0.15 to 0.4 of it, and some lie between.", "The hybrid's gaps of these glasses can miss those of real films by about 2 eV either way. Silica's is 9.9 eV against a measured 8.9 (Afanas'ev and Stesmans, 2000).", "The quick quench leaves defects in some films, such as molecules of water, or silicon with under four anions."], "this_stack": {"electron_barrier_ev": 2.021, "hole_barrier_ev": -0.529, "r2scan_gap_at_one_k_point_ev": 0.146}, "mean_of_all_stacks": {"electron_barrier_ev": 1.495, "hole_barrier_ev": -0.004, "percent_with_a_gap": 75.0}, "partly_crystallised": false, "strongest_bragg_peak_of_the_cations": 0.221, "closest_pair_across_without_hydrogen": {"atoms": "Se–Mg", "angstrom": 2.82}, "hydrogens_on_no_anion": 0, "oxygens_with_two_or_more_hydrogens": 0, "quench_ps": 15.6, "structure_from_learned_potential": {"lattice_angstrom": [[11.424, 0.0, 0.0], [-5.712, 9.894, 0.0], [0.0, 0.0, 26.667]], "sites_fractional": [["W", 0.1553, 0.6404, 0.0562], ["Se", 0.8243, 0.3079, 0.9927], ["Se", 0.8199, 0.3066, 0.1183], ["W", 0.3199, 0.9713, 0.0555], ["Se", 0.9898, 0.6416, 0.994], ["Se", 0.9865, 0.6395, 0.1186], ["W", 0.1536, 0.1403, 0.0573], ["Se", 0.8231, 0.8092, 0.9934], ["Se", 0.8195, 0.806, 0.1176], ["W", 0.3209, 0.4743, 0.0557], ["Se", 0.9891, 0.1416, 0.994], ["Se", 0.9868, 0.1404, 0.1196], ["W", 0.489, 0.8075, 0.0547], ["Se", 0.154, 0.4737, 0.9935], ["Se", 0.156, 0.475, 0.1191], ["W", 0.4867, 0.3072, 0.0545], ["Se", 0.1542, 0.9748, 0.995], ["Se", 0.1557, 0.9732, 0.119], ["W", 0.6546, 0.6406, 0.0546], ["Se", 0.3166, 0.305, 0.994], ["Se", 0.3238, 0.3084, 0.1181], ["W", 0.8218, 0.975, 0.056], ["Se", 0.4871, 0.6396, 0.9922], ["Se", 0.4895, 0.6411, 0.1169], ["W", 0.6576, 0.1405, 0.0545], ["Se", 0.3205, 0.8059, 0.9928], ["Se", 0.3231, 0.8068, 0.1174], ["W", 0.8218, 0.473, 0.0553], ["Se", 0.4868, 0.1396, 0.9932], ["Se", 0.4891, 0.1397, 0.115], ["W", 0.9881, 0.8073, 0.0563], ["Se", 0.655, 0.4738, 0.9928], ["Se", 0.6531, 0.4718, 0.1161], ["W", 0.9886, 0.3079, 0.0567], ["Se", 0.6565, 0.9737, 0.9922], ["Se", 0.6539, 0.9737, 0.1177], ["Mg", 0.0909, 0.3022, 0.7712], ["Mg", 0.5852, 0.3308, 0.5548], ["O", 0.3215, 0.206, 0.689], ["O", 0.2569, 0.8829, 0.516], ["O", 0.9977, 0.4626, 0.7905], ["Mg", 0.1923, 0.7658, 0.3918], ["O", 0.3718, 0.8838, 0.2393], ["Mg", 0.4036, 0.5956, 0.6145], ["Mg", 0.4892, 0.6474, 0.504], ["N", 0.5881, 0.0323, 0.3137], ["O", 0.19, 0.9706, 0.6135], ["N", 0.4501, 0.6569, 0.6921], ["Mg", 0.7606, 0.3744, 0.3569], ["Mg", 0.9874, 0.1343, 0.4832], ["O", 0.5813, 0.9693, 0.4273], ["Mg", 0.78, 0.5727, 0.68], ["Mg", 0.0632, 0.0634, 0.8372], ["O", 0.4034, 0.5398, 0.3829], ["Mg", 0.8253, 0.2907, 0.7994], ["N", 0.7367, 0.0023, 0.649], ["N", 0.9168, 0.1168, 0.8571], ["O", 0.8501, 0.2684, 0.3608], ["O", 0.0193, 0.5583, 0.5358], ["O", 0.8572, 0.3876, 0.4527], ["Mg", 0.1777, 0.6236, 0.8144], ["O", 0.2172, 0.2941, 0.2386], ["Mg", 0.4609, 0.3987, 0.3622], ["Mg", 0.2691, 0.1888, 0.6161], ["Mg", 0.5758, 0.7132, 0.3902], ["Mg", 0.5509, 0.1206, 0.741], ["N", 0.4545, 0.3249, 0.8801], ["O", 0.3092, 0.247, 0.399], ["O", 0.726, 0.8644, 0.7472], ["Mg", 0.8356, 0.1855, 0.6881], ["N", 0.5106, 0.1748, 0.497], ["Mg", 0.9616, 0.5426, 0.2888], ["Mg", 0.7973, 0.3572, 0.6286], ["O", 0.987, 0.9402, 0.2406], ["Mg", 0.8944, 0.1366, 0.596], ["Mg", 0.0278, 0.1387, 0.3642], ["Mg", 0.7079, 0.6602, 0.5963], ["Mg", 0.5996, 0.6241, 0.277], ["O", 0.5124, 0.9695, 0.573], ["O", 0.6315, 0.8643, 0.8419], ["N", 0.2263, 0.96, 0.762], ["O", 0.5725, 0.461, 0.704], ["Mg", 0.2228, 0.717, 0.2731], ["Mg", 0.358, 0.2598, 0.2594], ["O", 0.1563, 0.9918, 0.8789], ["O", 0.0033, 0.8854, 0.6927], ["Mg", 0.5939, 0.863, 0.6992], ["Mg", 0.8177, 0.7235, 0.494], ["Mg", 0.772, 0.0261, 0.797], ["Mg", 0.2427, 0.5593, 0.3571], ["O", 0.0823, 0.7214, 0.838], ["Mg", 0.0226, 0.3289, 0.312], ["O", 0.3289, 0.7672, 0.3396], ["N", 0.1315, 0.5168, 0.2864], ["Mg", 0.1785, 0.5614, 0.4866], ["N", 0.6338, 0.4294, 0.3983], ["O", 0.2029, 0.2313, 0.8032], ["Mg", 0.3754, 0.4048, 0.6869], ["O", 0.1252, 0.5804, 0.4161], ["Mg", 0.2587, 0.0785, 0.3653], ["N", 0.2662, 0.6558, 0.6053], ["Mg", 0.3522, 0.0494, 0.5572], ["Mg", 0.7586, 0.6079, 0.3612], ["Mg", 0.2506, 0.9118, 0.8372], ["Mg", 0.9029, 0.8735, 0.4004], ["O", 0.9565, 0.5879, 0.6521], ["O", 0.4991, 0.2429, 0.7721], ["O", 0.3992, 0.4254, 0.4877], ["O", 0.698, 0.4657, 0.6149], ["Mg", 0.9258, 0.3559, 0.5174], ["O", 0.2009, 0.378, 0.7117], ["O", 0.0697, 0.1426, 0.6083], ["O", 0.463, 0.9376, 0.7002], ["Mg", 0.6704, 0.3394, 0.4597], ["N", 0.7964, 0.0569, 0.5292], ["Mg", 0.0105, 0.7855, 0.6324], ["Mg", 0.1644, 0.9515, 0.4623], ["Mg", 0.8377, 0.534, 0.5566], ["Mg", 0.5322, 0.2989, 0.6642], ["Mg", 0.863, 0.9278, 0.2983], ["O", 0.0634, 0.7412, 0.265], ["Mg", 0.7329, 0.7783, 0.8133], ["N", 0.8851, 0.0401, 0.4182], ["O", 0.3621, 0.7056, 0.4932], ["Mg", 0.4934, 0.8385, 0.2857], ["O", 0.9283, 0.8697, 0.8183], ["Mg", 0.6533, 0.1254, 0.5292], ["Mg", 0.0558, 0.9881, 0.5661], ["N", 0.9176, 0.1293, 0.2916], ["O", 0.8949, 0.1927, 0.7563], ["Mg", 0.6569, 0.9032, 0.579], ["O", 0.8306, 0.6316, 0.887], ["N", 0.3019, 0.9623, 0.4083], ["Mg", 0.9452, 0.5771, 0.4271], ["O", 0.4496, 0.2065, 0.602], ["Mg", 0.9043, 0.5625, 0.8202], ["O", 0.6608, 0.2241, 0.6799], ["N", 0.5771, 0.577, 0.8085], ["Mg", 0.3061, 0.1649, 0.7635], ["Mg", 0.1171, 0.9298, 0.2859], ["O", 0.0529, 0.9799, 0.3485], ["Mg", 0.7425, 0.0738, 0.3791], ["O", 0.1237, 0.341, 0.3732], ["Mg", 0.5839, 0.5162, 0.456], ["Mg", 0.5256, 0.9556, 0.8477], ["O", 0.7594, 0.314, 0.5568], ["Mg", 0.0637, 0.7462, 0.5216], ["Mg", 0.3176, 0.8541, 0.7519], ["N", 0.1809, 0.1142, 0.5093], ["Mg", 0.332, 0.1254, 0.9033], ["Mg", 0.0405, 0.1345, 0.2369], ["O", 0.3132, 0.3892, 0.6111], ["Mg", 0.0111, 0.8244, 0.761], ["O", 0.3617, 0.8025, 0.8171], ["Mg", 0.2322, 0.322, 0.5325], ["Mg", 0.3653, 0.4042, 0.8288], ["O", 0.781, 0.3668, 0.2807], ["O", 0.5076, 0.4197, 0.2917], ["N", 0.9851, 0.7681, 0.4497], ["O", 0.5685, 0.7005, 0.5728], ["O", 0.6934, 0.5002, 0.5095], ["Mg", 0.6088, 0.6483, 0.7222], ["Mg", 0.9969, 0.8105, 0.8745], ["Mg", 0.9898, 0.3553, 0.4164], ["Mg", 0.4676, 0.6923, 0.8233], ["Mg", 0.3276, 0.7404, 0.6694], ["N", 0.6588, 0.7256, 0.459], ["Mg", 0.6401, 0.498, 0.8673], ["O", 0.7415, 0.715, 0.6651], ["Mg", 0.5716, 0.0486, 0.6397], ["Mg", 0.4556, 0.9521, 0.3709], ["Mg", 0.5538, 0.2215, 0.8396], ["N", 0.956, 0.3262, 0.6338], ["O", 0.203, 0.6687, 0.7298], ["O", 0.8666, 0.6044, 0.7502], ["O", 0.5066, 0.2299, 0.2268], ["Mg", 0.8434, 0.904, 0.6841], ["N", 0.912, 0.7575, 0.5645], ["Mg", 0.9278, 0.7534, 0.2226], ["Mg", 0.3468, 0.793, 0.5525], ["O", 0.9049, 0.5706, 0.3549], ["O", 0.3013, 0.084, 0.2936], ["N", 0.0964, 0.3508, 0.4877], ["Mg", 0.2674, 0.4832, 0.2481], ["O", 0.2864, 0.5262, 0.8115], ["Mg", 0.6305, 0.4403, 0.7707], ["Mg", 0.2912, 0.558, 0.7372], ["N", 0.4519, 0.6633, 0.2506], ["O", 0.6474, 0.1128, 0.8018], ["Mg", 0.4564, 0.0675, 0.2717], ["Mg", 0.3662, 0.2222, 0.4675], ["Mg", 0.7181, 0.9341, 0.4648], ["N", 0.7255, 0.7571, 0.3375], ["N", 0.7375, 0.6079, 0.229], ["O", 0.4283, 0.0458, 0.8706], ["Mg", 0.7668, 0.1833, 0.2895], ["O", 0.7276, 0.3954, 0.8281], ["Mg", 0.6539, 0.4117, 0.2518], ["Mg", 0.1271, 0.3208, 0.6439], ["Mg", 0.2618, 0.382, 0.4268], ["Mg", 0.1973, 0.0023, 0.6878], ["Mg", 0.0065, 0.5589, 0.7223], ["Mg", 0.0715, 0.5346, 0.6083], ["Mg", 0.4255, 0.977, 0.4658], ["H", 0.6915, 0.6031, 0.1956], ["H", 0.3728, 0.8711, 0.2036], ["H", 0.4816, 0.6919, 0.2143], ["H", 0.5063, 0.2084, 0.1917], ["H", 0.8511, 0.596, 0.9166], ["H", 0.4533, 0.3573, 0.9159], ["H", 0.8658, 0.0637, 0.8881], ["H", 0.9664, 0.2141, 0.8698]]}, "structure_after_r2scan": {"lattice_angstrom": [[11.424, 0.0, 0.0], [-5.712, 9.894, 0.0], [0.0, 0.0, 26.667]], "sites_fractional": [["W", 0.1947, 0.5894, 0.0575], ["Se", 0.8629, 0.2569, 0.9959], ["Se", 0.8626, 0.2575, 0.1214], ["W", 0.362, 0.923, 0.0583], ["Se", 0.0277, 0.5899, 0.9952], ["Se", 0.029, 0.5893, 0.1212], ["W", 0.1912, 0.0858, 0.0597], ["Se", 0.8644, 0.7606, 0.9971], ["Se", 0.8634, 0.7577, 0.1198], ["W", 0.3612, 0.4247, 0.0579], ["Se", 0.029, 0.0911, 0.996], ["Se", 0.028, 0.0921, 0.1222], ["W", 0.5302, 0.7571, 0.0576], ["Se", 0.195, 0.4232, 0.9948], ["Se", 0.1969, 0.4259, 0.1211], ["W", 0.5309, 0.2562, 0.0584], ["Se", 0.1964, 0.9232, 0.996], ["Se", 0.1961, 0.9221, 0.1224], ["W", 0.6949, 0.5887, 0.058], ["Se", 0.3584, 0.2513, 0.9982], ["Se", 0.3612, 0.2572, 0.1204], ["W", 0.8629, 0.9271, 0.059], ["Se", 0.5294, 0.5901, 0.9949], ["Se", 0.5281, 0.5896, 0.1202], ["W", 0.6968, 0.0896, 0.0585], ["Se", 0.3626, 0.7573, 0.9951], ["Se", 0.362, 0.7549, 0.12], ["W", 0.8615, 0.4234, 0.0583], ["Se", 0.5302, 0.0892, 0.9958], ["Se", 0.53, 0.0883, 0.1206], ["W", 0.0317, 0.7575, 0.0586], ["Se", 0.6949, 0.4223, 0.9952], ["Se", 0.696, 0.4239, 0.1211], ["W", 0.0303, 0.2584, 0.0587], ["Se", 0.697, 0.9245, 0.9953], ["Se", 0.6945, 0.9226, 0.1217], ["Mg", 0.0817, 0.3156, 0.7728], ["Mg", 0.5778, 0.3416, 0.5534], ["O", 0.3128, 0.2156, 0.6894], ["O", 0.2493, 0.8943, 0.5148], ["O", 0.99, 0.4747, 0.7913], ["Mg", 0.1785, 0.7737, 0.3892], ["O", 0.3638, 0.8878, 0.2365], ["Mg", 0.3955, 0.609, 0.6154], ["Mg", 0.4826, 0.6561, 0.5041], ["N", 0.5795, 0.0361, 0.3123], ["O", 0.1838, 0.9825, 0.6135], ["N", 0.4416, 0.6742, 0.6939], ["Mg", 0.7531, 0.3837, 0.3557], ["Mg", 0.9799, 0.1438, 0.4825], ["O", 0.5728, 0.9823, 0.4274], ["Mg", 0.7731, 0.587, 0.6797], ["Mg", 0.0518, 0.072, 0.8383], ["O", 0.3975, 0.5495, 0.3797], ["Mg", 0.816, 0.3051, 0.7992], ["N", 0.7266, 0.0158, 0.649], ["N", 0.9063, 0.125, 0.8589], ["O", 0.8421, 0.2772, 0.3596], ["O", 0.0117, 0.5688, 0.5352], ["O", 0.8479, 0.3959, 0.4515], ["Mg", 0.1691, 0.636, 0.8153], ["O", 0.2151, 0.2994, 0.2306], ["Mg", 0.4549, 0.4069, 0.3603], ["Mg", 0.2621, 0.1991, 0.6159], ["Mg", 0.5706, 0.7204, 0.3881], ["Mg", 0.5411, 0.1372, 0.7412], ["N", 0.4483, 0.3456, 0.8813], ["O", 0.3019, 0.2569, 0.3974], ["O", 0.72, 0.8809, 0.7476], ["Mg", 0.8283, 0.1986, 0.6885], ["N", 0.5024, 0.1878, 0.496], ["Mg", 0.954, 0.5496, 0.2869], ["Mg", 0.7913, 0.3702, 0.6286], ["O", 0.9764, 0.9463, 0.2398], ["Mg", 0.8863, 0.1485, 0.5957], ["Mg", 0.0231, 0.151, 0.3636], ["Mg", 0.7019, 0.6754, 0.5958], ["Mg", 0.5911, 0.6272, 0.2749], ["O", 0.5019, 0.9825, 0.5731], ["O", 0.6217, 0.8783, 0.8422], ["N", 0.213, 0.9719, 0.7645], ["O", 0.5639, 0.4728, 0.7038], ["Mg", 0.2134, 0.7236, 0.2702], ["Mg", 0.3515, 0.2631, 0.2555], ["O", 0.1418, 0.0019, 0.884], ["O", 0.9944, 0.8963, 0.6919], ["Mg", 0.5857, 0.8785, 0.7], ["Mg", 0.81, 0.7327, 0.4929], ["Mg", 0.7616, 0.0397, 0.7972], ["Mg", 0.2352, 0.5682, 0.3555], ["O", 0.0741, 0.7299, 0.8429], ["Mg", 0.0104, 0.3392, 0.3118], ["O", 0.3186, 0.7728, 0.3365], ["N", 0.124, 0.5227, 0.2825], ["Mg", 0.1691, 0.5702, 0.4852], ["N", 0.6286, 0.4413, 0.3967], ["O", 0.1933, 0.243, 0.8057], ["Mg", 0.3656, 0.4126, 0.6877], ["O", 0.1166, 0.5899, 0.4147], ["Mg", 0.2527, 0.0892, 0.3635], ["N", 0.2585, 0.67, 0.6063], ["Mg", 0.3491, 0.0572, 0.5581], ["Mg", 0.7569, 0.6207, 0.3614], ["Mg", 0.2394, 0.9219, 0.8397], ["Mg", 0.8999, 0.8857, 0.4005], ["O", 0.9478, 0.5992, 0.6517], ["O", 0.4875, 0.2566, 0.7746], ["O", 0.3913, 0.434, 0.4863], ["O", 0.6887, 0.4767, 0.6149], ["Mg", 0.9171, 0.367, 0.5162], ["O", 0.1918, 0.3876, 0.7131], ["O", 0.0607, 0.1519, 0.609], ["O", 0.4537, 0.9539, 0.7015], ["Mg", 0.6618, 0.3492, 0.458], ["N", 0.7867, 0.0655, 0.5289], ["Mg", 0.0062, 0.7977, 0.6311], ["Mg", 0.1571, 0.9617, 0.4611], ["Mg", 0.8301, 0.5464, 0.5566], ["Mg", 0.531, 0.3187, 0.6609], ["Mg", 0.855, 0.9396, 0.2986], ["O", 0.0532, 0.7474, 0.2632], ["Mg", 0.7241, 0.7927, 0.8127], ["N", 0.8759, 0.0504, 0.4167], ["O", 0.352, 0.7086, 0.4943], ["Mg", 0.4848, 0.841, 0.2839], ["O", 0.9186, 0.8776, 0.8196], ["Mg", 0.6452, 0.1366, 0.5286], ["Mg", 0.048, 0.9996, 0.5652], ["N", 0.914, 0.1418, 0.2898], ["O", 0.8856, 0.2061, 0.7573], ["Mg", 0.6463, 0.915, 0.5791], ["O", 0.8192, 0.6386, 0.8887], ["N", 0.2935, 0.9704, 0.4059], ["Mg", 0.9361, 0.5849, 0.4262], ["O", 0.4431, 0.2175, 0.6013], ["Mg", 0.8975, 0.5752, 0.8202], ["O", 0.6543, 0.2396, 0.681], ["N", 0.5694, 0.5918, 0.8067], ["Mg", 0.2952, 0.1768, 0.764], ["Mg", 0.1076, 0.9359, 0.2852], ["O", 0.0455, 0.991, 0.3468], ["Mg", 0.732, 0.0855, 0.38], ["O", 0.1169, 0.3533, 0.3715], ["Mg", 0.5769, 0.5259, 0.4547], ["Mg", 0.5155, 0.9703, 0.8478], ["O", 0.7518, 0.324, 0.557], ["Mg", 0.056, 0.7568, 0.5203], ["Mg", 0.3069, 0.8685, 0.753], ["N", 0.1676, 0.1241, 0.5068], ["Mg", 0.32, 0.1466, 0.9], ["Mg", 0.0374, 0.1425, 0.2368], ["O", 0.3061, 0.4011, 0.6127], ["Mg", 0.9997, 0.8358, 0.7603], ["O", 0.3518, 0.8178, 0.8182], ["Mg", 0.2225, 0.332, 0.5304], ["Mg", 0.3582, 0.4206, 0.828], ["O", 0.775, 0.3735, 0.2787], ["O", 0.4964, 0.4218, 0.2889], ["N", 0.977, 0.7777, 0.4479], ["O", 0.5602, 0.7129, 0.573], ["O", 0.6878, 0.5112, 0.5081], ["Mg", 0.5984, 0.66, 0.7217], ["Mg", 0.985, 0.8185, 0.8761], ["Mg", 0.9826, 0.3649, 0.416], ["Mg", 0.4596, 0.7087, 0.8197], ["Mg", 0.3188, 0.7562, 0.6701], ["N", 0.6508, 0.7347, 0.4577], ["Mg", 0.6313, 0.5147, 0.8652], ["O", 0.7316, 0.7271, 0.6652], ["Mg", 0.5632, 0.0637, 0.6398], ["Mg", 0.4459, 0.9544, 0.3697], ["Mg", 0.5476, 0.236, 0.8406], ["N", 0.9499, 0.3395, 0.6348], ["O", 0.193, 0.6824, 0.731], ["O", 0.8599, 0.6169, 0.7504], ["O", 0.5001, 0.231, 0.2238], ["Mg", 0.8348, 0.9165, 0.6832], ["N", 0.9047, 0.769, 0.5638], ["Mg", 0.9102, 0.7576, 0.226], ["Mg", 0.3373, 0.8024, 0.5514], ["O", 0.8999, 0.5795, 0.3531], ["O", 0.2924, 0.0896, 0.2909], ["N", 0.0866, 0.36, 0.4859], ["Mg", 0.262, 0.4873, 0.2466], ["O", 0.2784, 0.5404, 0.8113], ["Mg", 0.6216, 0.4524, 0.77], ["Mg", 0.2795, 0.5694, 0.7366], ["N", 0.4463, 0.6676, 0.2465], ["O", 0.6373, 0.1281, 0.8031], ["Mg", 0.4471, 0.0697, 0.2703], ["Mg", 0.3562, 0.2335, 0.4674], ["Mg", 0.7083, 0.9423, 0.4642], ["N", 0.7176, 0.7623, 0.3338], ["N", 0.7241, 0.6046, 0.2248], ["O", 0.4187, 0.0622, 0.8733], ["Mg", 0.7579, 0.1882, 0.2883], ["O", 0.7199, 0.409, 0.8283], ["Mg", 0.6436, 0.4126, 0.2505], ["Mg", 0.1187, 0.3299, 0.6447], ["Mg", 0.256, 0.3934, 0.4248], ["Mg", 0.1888, 0.0138, 0.6881], ["Mg", 0.9976, 0.5684, 0.7214], ["Mg", 0.0645, 0.5459, 0.6078], ["Mg", 0.4191, 0.995, 0.4637], ["H", 0.6764, 0.6019, 0.1921], ["H", 0.3725, 0.8768, 0.2012], ["H", 0.4777, 0.698, 0.2104], ["H", 0.5101, 0.2101, 0.1897], ["H", 0.8373, 0.5918, 0.915], ["H", 0.4462, 0.379, 0.9168], ["H", 0.8486, 0.0681, 0.8882], ["H", 0.9531, 0.2213, 0.8726]]}, "definitions": "The barrier for holes is the channel's valence edge less the insulator's, and that for electrons is the insulator's conduction edge less the channel's. By our own rule, the glass's valence edge passes over one filled level for every 20 anions, which in oxides usually puts it 0.2 to 0.7 eV under the highest, and with nitrogen can put it further. Its conduction edge passes over up to as many empty levels that are spread over fewer than ten atoms.", "run_times": ["r²SCAN and HSE06 on the channel in our DFT code, 2 runs (3 to 12 atoms): 24 to 45 s each on 16 vCPUs (AMD EPYC, Intel Xeon).", "melt, quench and vibrations of the glass with PET-MAD, 6 runs (140 atoms): 3,152 to 3,461 s each on 4 vCPUs (AMD EPYC).", "r²SCAN relaxation of the glass in our DFT code, 6 runs (140 atoms): 93 to 361 s each on 16 vCPUs (AMD EPYC).", "levels of the glass in our DFT code, once with HSE06 and twice with dielectric-dependent PBE0, 6 runs (140 atoms): 344 to 725 s each on 16 vCPUs (AMD EPYC, Intel Xeon).", "melt and quench of the film with PET-MAD, 16 runs (176 atoms): 1,293 to 3,544 s each on 4 vCPUs (AMD EPYC, Intel Xeon).", "relaxation of the sheet on the film with PET-MAD and D3, 16 runs (212 atoms): 464 to 1,231 s each on 4 vCPUs (AMD EPYC, Intel Xeon).", "r²SCAN+rVV10 relaxation of the stack in our DFT code, 16 runs (212 atoms): 99 to 237 s each on 16 vCPUs (AMD EPYC, Intel Xeon)."]}